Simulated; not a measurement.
{"formula": "Cr2FeNi9", "space_group": "P4/mmm", "property": "magnetic moments under pressure", "method": {"name": "r²SCAN, from cells of slightly less and more volume with the shape and atoms relaxed, at 0 K", "program": "dft", "known_error": "In our tests of r²SCAN on three strongly magnetic metals, the net moment's fall with pressure was within 12% of the measured one in two of them, but three times too small in YFe₂, and in 29 crystals whose d ln m/d ln V was 1 or more, another meta-GGA found no magnetic order in half, and typically differed by a factor of two in the rest."}, "notes": ["The remaining notes are on the crystal's structure and ground state.", "r²SCAN puts the magnetic metals Cr, Fe and Co too low in energy beside many of their compounds, so one that has been made can seem unstable, most of all where that element is among its competing phases.", "r²SCAN can give a metal moments that are too large, or that the real one lacks, and can choose the wrong order."], "values": {"log_moment_slope_with_log_volume": 1.33, "hydrostatic_bulk_modulus_GPa": 195}, "structure": {"cell": {"a": 3.528, "c": 10.594}, "sites": [["Cr", "2g", 0, 0, 0.3341], ["Fe", "1a", 0, 0, 0], ["Ni", "1c", 0.5, 0.5, 0], ["Ni", "2e", 0, 0.5, 0.5], ["Ni", "2h", 0.5, 0.5, 0.3318], ["Ni", "4i", 0, 0.5, 0.1635]], "relaxed_in": "r²SCAN", "starting_structure": "a calculated one from the Alexandria database"}, "ground_state": {"method": "r²SCAN", "program": "dft", "energy_above_hull_meV_per_atom": 21, "magnetic_order": "ferromagnetic"}, "notes_on_the_results": {"notes": ["With 2% less and more volume (steps of 0.02 in ln V), and the shape and atoms relaxed, in the same magnetic order, the pressure changes by +4.08 and −3.73 GPa, which is a bulk modulus of 195 GPa. Each 1% of volume changes a by 0.34% and c by 0.31%.", "The integral of the spin density's size, which is 1.27 μB per atom, changes by −2.83% when squeezed and by +2.50% when stretched, so d ln m/d ln V is 1.33. The net moment changes by −0.373 and +0.322 μB per formula unit."]}, "run_times": {"this_property": ["r²SCAN relaxation in a fixed cell, 5 runs (12 atoms, 726 k-points, spin-polarised): from 22 s (1 step) to 2.0 min (3 steps) on 16 vCPUs (Intel Xeon), summing to 4.6 min."]}}